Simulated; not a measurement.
{"material": "amorphous InGaZnO₄", "defect": "interstitial Li", "method": "These results are calculated by density functional theory, in the hybrid HSE06 unless a key names another functional. The film is modelled by 6 periodic cells, with no surface, which were chosen from 8 for a low energy and a wide gap. First the learned potential PET-MAD-S 1.6 quenched them from the melt at about 60 K/ps, with springs to keep hot anions from pairing. r²SCAN then aged each by keeping whichever of over 100 local disturbances lowered it, and r²SCAN+rVV10 relaxed it to zero stress. Plain r²SCAN then relaxed its atoms once more. Each site is a random hollow of a cell. The film only relaxes about the defect, and isn't melted or annealed with it, so an impurity that was there during growth may be bonded otherwise. The search can move the defect by a bond or more, and to another place at each charge. Our plane-wave PAW DFT code relaxed each charge at fixed volume and spin, first in r²SCAN (500 eV) from distorted starts and from the neighbouring charges' structures, and then in HSE06 (450 eV) from the best of those, at the k-point (¼, ¼, ¼), with Γ too for the band edges. Spin–orbit coupling and zero-point motion are left out. Charged cells have Kumagai and Oba's correction, and vertical levels that of Gake et al., both in our own code, with the film's dielectric constants from perturbation theory in r²SCAN, at Γ in one to three of its cells.", "known_error": "In our tests, mostly on vacancies, H and main-group guests in oxides and nitrides, a site's thermodynamic level in HSE06 moved by 0.05 eV in VASP at the same structures (root mean square), by 0.2 in a cell four times as large, and by 0.2 with 60% more starts, which moved a mean of six sites by 0.1. Most hardly moved, and a few by 1 eV or more. Those starts moved HSE06's vertical levels by 0.4 eV, and formation energies in both HSE06 and r²SCAN by 0.2, apart from two sites in Si₃N₄. Where we compared them, HSE06's gaps of such cells lay from about 1.5 eV under measured ones (SiO₂ and AlN) to about 1 over (Nb₂O₅), so whether a level near an edge is in a real film's gap isn't settled.", "check_against_measurements": "In HSE06, eleven vertical levels in amorphous oxides were 0.9 eV from measured absorption, photoemission and detrapping energies (root mean square), which misses our bar of 0.6, though an absorption also has the attraction that these leave out. The error in a change was 1.2 eV, against 2.1 for predicting none. HSE06's thermodynamic levels in two silicate glasses failed against redox potentials in melts: under 80% of pairs were in order, and changes were worse than predicting none. A melt compensates each charge and these cells don't, and the errors follow the defect's charge, by about 1 eV for each unit.", "definitions": "A level is the Fermi level at which two relaxed charges are equal in energy, whatever barrier lies between them. A vertical level keeps the atoms of its first charge, and has no attraction between electron and hole. Each method's edges are its own highest filled and lowest empty levels of the same cell with nothing added. They can be tail states, and they and the film's own traps can lie on the miscoordinated atoms that a fast quench leaves. U is the level at which a charge gains an electron less that at which it loses one. It is given only at sites where every carrier is on or beside the defect, and the spin on the Li changes in both steps with no bond between anions made or broken, so its mean needn't be the difference of the mean levels. A carrier counts as spread if under about half of it lies in a sphere of 15 atoms' volume. So small a cell can't hold a shallow, hydrogen-like state. A state with no unpaired electron is spin-restricted. Each method has its own state of each charge, which is the lowest that it found, except that one with a spread carrier has to be 0.7 eV lower to count, and one with a carrier trapped elsewhere 0.5 eV. Charges that weren't tried can be lower, as the film itself can trap further carriers. A bond is any contact within 0.45 Å of the covalent radii's sum that no third atom bridges at over 80°. Formation energies have the Fermi level at the method's own valence edge, and exchange atoms with bcc Li. They leave out what the glass itself gained, where undoing the defect shows a gain. If the Li held all the change, its formal valence would be the charge. An atom's spin or share is that in its Voronoi cell.", "charges_tried": ["+1", "0"], "site": "3 of 6", "place_angstrom": [3.81, 7.42, 9.61], "the_host_cells_atoms_by_number_of_bonds_in_r2scan": {"Ga": {"4": 9, "5": 6}, "In": {"5": 5, "6": 10}, "O": {"3": 24, "4": 36}, "Zn": {"4": 10, "5": 5}}, "structure_before_relaxing_made_from_the_r2scan_host": {"lattice_angstrom": [[11.193, -0.262, -0.136], [-0.263, 10.803, -0.078], [-0.131, -0.079, 10.673]], "positions_angstrom": {"Ga1": [0.13, 7.38, 0.63], "Ga2": [2.57, 9.74, 6.59], "Ga3": [3.86, 1.04, 4.49], "Ga4": [5.54, 6.13, 0.78], "Ga5": [6.96, 1.76, 7.5], "Ga6": [9.32, 9.32, 11.38], "Ga7": [7.17, 3.53, 2.09], "Ga8": [4.3, 9.15, 3.38], "Ga9": [9.48, 0.46, 6.67], "Ga10": [1.56, 3.1, 3.45], "Ga11": [9.74, 8.74, 3.86], "Ga12": [3.21, 8.13, 0.65], "Ga13": [6.94, 7.1, 3.56], "Ga14": [5.36, 2.3, 10.32], "Ga15": [8.97, 8.47, 6.85], "In16": [2.09, 1.77, 6.79], "In17": [7.76, 2.2, 4.61], "In18": [4.68, 3.79, 7.03], "In19": [1.55, 6.71, 3.29], "In20": [4.29, 6.9, 5.77], "In21": [10.52, 3.91, 1.05], "In22": [4.56, 4.21, 3.6], "In23": [0.8, 10.43, 9.0], "In24": [10.08, 5.67, 8.34], "In25": [3.47, 1.12, 1.37], "In26": [7.38, 5.16, 6.05], "In27": [1.71, 4.87, 6.41], "In28": [4.36, 10.01, 8.98], "In29": [6.05, 9.75, 5.97], "In30": [10.47, 2.58, 8.89], "O31": [6.67, 5.79, 10.16], "O32": [5.87, 8.57, 9.52], "O33": [6.16, 5.68, 4.44], "O34": [0.9, 1.2, 2.87], "O35": [2.98, 0.22, 8.07], "O36": [9.38, 7.53, 10.98], "O37": [10.04, 7.03, 6.79], "O38": [8.85, 4.21, 4.88], "O39": [2.71, 8.86, 9.72], "O40": [5.22, -0.16, 4.45], "O41": [5.42, 5.82, 7.2], "O42": [2.51, 4.77, 2.8], "O43": [8.6, 4.72, 1.95], "O44": [3.66, 4.84, 5.39], "O45": [9.15, 9.92, 8.02], "O46": [8.77, 7.16, 3.83], "O47": [5.62, 4.69, 1.85], "O48": [3.22, 7.77, 4.12], "O49": [0.42, 6.83, 9.6], "O50": [-0.2, 3.56, 3.12], "O51": [3.35, 2.34, 3.22], "O52": [8.77, 1.85, 7.92], "O53": [-0.13, 6.12, 1.99], "O54": [9.45, 4.27, 9.84], "O55": [0.45, 5.91, 4.91], "O56": [8.03, 5.49, 7.95], "O57": [7.86, 10.2, 0.2], "O58": [9.86, 1.55, 5.19], "O59": [4.2, 8.91, 6.79], "O60": [9.37, 9.59, 5.44], "O61": [5.9, 2.95, 8.68], "O62": [3.92, 3.08, 0.32], "O63": [7.15, 2.77, 0.35], "O64": [11.04, 4.04, 7.35], "O65": [5.83, 8.32, 4.36], "O66": [7.58, 0.6, 5.98], "O67": [0.3, 1.29, 7.91], "O68": [6.65, 3.17, 6.26], "O69": [9.58, 9.92, 2.47], "O70": [3.78, 6.37, 0.36], "O71": [10.19, 1.86, 0.18], "O72": [6.25, 0.13, 8.1], "O73": [2.97, 10.47, 2.74], "O74": [1.63, 8.0, 1.54], "O75": [8.46, 1.89, 2.61], "O76": [1.28, 3.08, 5.32], "O77": [-0.26, 9.97, 10.75], "O78": [1.03, 9.05, 7.35], "O79": [1.89, 1.07, 10.51], "O80": [2.33, 6.77, 6.89], "O81": [4.07, 2.02, 6.03], "O82": [2.71, 3.54, 7.93], "O83": [0.37, 8.59, 4.12], "O84": [4.63, 8.82, 1.57], "O85": [7.16, 8.22, 7.02], "O86": [6.14, 2.79, 3.45], "O87": [6.78, 7.31, 1.72], "O88": [5.08, 0.62, 0.07], "O89": [1.14, 3.99, 0.0], "O90": [2.34, 0.1, 5.33], "Zn91": [9.83, 5.36, 3.58], "Zn92": [2.28, 2.82, 9.67], "Zn93": [7.39, 9.79, 8.87], "Zn94": [10.49, 3.36, 5.53], "Zn95": [0.44, 1.03, 1.0], "Zn96": [2.74, 4.76, 0.84], "Zn97": [8.29, 6.26, 0.84], "Zn98": [6.44, 6.92, 8.48], "Zn99": [6.34, 9.05, 0.74], "Zn100": [7.48, 4.16, 9.4], "Zn101": [1.2, 10.24, 3.52], "Zn102": [8.39, 1.27, 0.77], "Zn103": [10.22, 1.29, 3.25], "Zn104": [0.48, 7.66, 5.94], "Zn105": [1.86, 7.53, 8.55], "Li106": [3.81, 7.42, 9.61]}}, "gap_in_hse06_ev": 2.7, "gap_in_r2scan_ev": 1.5, "levels": [{"charges": "+1/0", "above_valence_edge_in_hse06_ev": null, "below_conduction_edge_in_hse06_ev": null, "notes_on_hse06": ["Here there is no value, as a carrier is spread over the cell at charge 0."]}], "states_in_hse06": [{"charge": "+1", "unpaired_electrons": 0, "lowest_of_the_charges_tried_at_fermi_levels": "throughout the gap", "formation_energy_in_r2scan_ev": -3.7, "correction_included_in_hse06_ev": 0.17, "bonds_of_the_added_Li": "O at 1.89, O at 1.95, O at 2.05 Å", "unpaired_electrons_tried_in_either_method": [0], "starts": {"HSE06": 2, "r²SCAN": 7}, "largest_force_ev_per_angstrom": 0.034, "relaxed_positions_of_atoms_that_moved_over_0.15_angstrom": {"O33": [6.12, 5.86, 4.62], "O41": [5.29, 5.77, 7.46], "O55": [0.65, 6.03, 5.07], "O65": [5.96, 8.53, 4.16], "O70": [3.84, 6.34, 0.1], "O74": [1.68, 7.84, 1.52], "O80": [2.66, 6.5, 7.39], "O84": [4.62, 8.66, 1.56], "O85": [7.07, 8.11, 6.88], "Zn104": [0.3, 7.79, 5.86], "Zn105": [1.68, 7.6, 8.55], "Li106": [3.85, 5.95, 8.76]}}, {"charge": "0", "unpaired_electrons": 1, "carriers": "some spread over the cell", "bonds_of_the_added_Li": "O at 1.89, O at 1.95, O at 2.04 Å", "atoms_with_most_spin": [{"atom": "In23", "spin": 0.03, "from_the_added_atom_angstrom": 5.4, "bonds": "O at 2.08, O at 2.16, O at 2.18, O at 2.20, O at 2.29, O at 2.49 Å"}], "unpaired_electrons_tried_in_either_method": [1], "starts": {"HSE06": 2, "r²SCAN": 14}, "largest_force_ev_per_angstrom": 0.025, "relaxed_positions_of_atoms_that_moved_over_0.15_angstrom": {"O33": [6.11, 5.88, 4.62], "O41": [5.3, 5.76, 7.46], "O55": [0.66, 6.02, 5.07], "O65": [6.0, 8.57, 4.13], "O70": [3.84, 6.34, 0.1], "O74": [1.68, 7.86, 1.52], "O80": [2.68, 6.49, 7.41], "O84": [4.62, 8.67, 1.56], "O85": [7.08, 8.11, 6.86], "Zn104": [0.29, 7.78, 5.86], "Zn105": [1.68, 7.59, 8.55], "Li106": [3.87, 5.96, 8.76]}}]}